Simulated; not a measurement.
{"material": "Im-3m Li(110) on Im-3m Cr(110)", "family": "joints between two conductors", "design": {"substrate": "Cr", "film": "Li", "fit": 1}, "method": "One abrupt interface between two stoichiometric slabs in vacuum, at 0 K, with the film strained to the substrate. Indices are on the axes of each space group's standard setting. Each crystal was relaxed beforehand in r²SCAN+rVV10 in VASP. The learned potential PET-MAD ranked its faces and endings, and with D3 chose the arrangement, and but for magnetic metals and some other magnets set the film's thinning and inner displacements and each slab's far face, which DFT holds as they are. r²SCAN+rVV10 in our DFT code (PAW, 480 eV, dipole correction) relaxed up to 6 Å on each side of the interface, and the same atoms of each slab alone, for up to three pairs of endings. The values are those of the pair with the highest work of separation less the cost of its two cuts, which is the potential's less what the bare slabs gain in DFT.", "check_against_measurements": {"summary": "The works were compared with published values for 30 pairs. The 6 pairs of solid elements, whose values rest on estimated surface energies, were 0.27 J/m² off (root mean square), but the 24 of a metal on a carbide, nitride or boride, mostly measured as liquid drops and then raised by 28% (the median by which the solid metals' calculated surface energies exceed their liquids' measured surface tensions), were 1.3 J/m² too high on average, and their differences hardly beat predicting none (1.15 against 1.26 J/m²). The work functions of 41 faces, nearly all of elements, were 0.31 eV off, and 0.11 eV too low on average. Works between other compounds, and the distance, are unchecked. About a fifth of the library was added after this comparison: most of its magnets, ordered alloys and semimetals, every crystal of over 24 atoms, and those with Pr, Nd or a noble gas.", "properties": {"work of separation": {"bar": "missed, with an error in a change of 1.18 J/m², against a bar of 0.45 and 1.44 for predicting no change", "least_change_taken_as_resolved": "1.45 J/m²"}, "contact potential": {"bar": "missed, with an error in a change of 0.41 eV, against a bar of 0.30 and 0.82 for predicting no change", "least_change_taken_as_resolved": "0.45 eV"}}}, "warnings": ["r²SCAN makes chromium's moments several times too large, and its real order is a spin-density wave, so these values needn't be real chromium's.", "Chromium's calculated lattice constant is 2.3% over the measured one, so the strains aren't real chromium's.", "Nothing tests how far the two crystals would react in time, or whether this interface could be grown. Other faces, endings or oxygen contents can give very different values."], "substrate": {"formula": "Cr", "space_group": "Im-3m", "lattice_lengths_A": [2.951, 2.951, 2.951], "face": "(110)", "cells_in_the_ending": 1, "outer_planes_before_relaxing": "Cr₂, Cr₂ at 2.1 Å", "space_group_note": "The group is that without the spins. The cell was relaxed in a magnetic order of lower symmetry.", "bare_work_function_eV": 4.8}, "film": {"formula": "Li", "space_group": "Im-3m", "lattice_lengths_A": [3.474, 3.474, 3.474], "face": "(110)", "cells_in_the_ending": 1, "outer_planes_before_relaxing": "Li, Li at 2.5 Å", "note": "The lattice lengths are the unstrained crystal's, and the bare levels the strained film's.", "bare_work_function_eV": 3.37}, "fit": "6 cells of Li(110) on 4 of Cr(110), with [1-1-1] along [001], in 49.3 Å² and 78 atoms; the film is strained by −1.9% and −1.9% in the plane and +1.3% along its normal", "values": {"work_of_separation_J_per_m2": 2.37, "shortest_distance_across_A": 2.78, "contact_potential_eV": -1.43}, "standard_errors": {}, "definitions": {"work_of_separation_J_per_m2": "The energy to part the interface into two relaxed slabs, with the film still strained.", "shortest_distance_across_A": "The shortest distance between an atom of the substrate and one of the film.", "contact_potential_eV": "The film's work function less the substrate's, on the bare faces that join."}, "search": ["the learned potential PET-MAD, with D3's dispersion, relaxed 32 placings, and has a work of separation of 2.39 J/m² for this one", "Cr ends, before relaxing and in one cell of its face, in Cr₂, Cr₂ at 2.1 Å", "the potential has no spin, and was given V in place of Cr", "in the search, magnetic Cr kept its bulk's structure throughout"], "other_endings": [], "bonding": "shortest distance across 2.78 Å (Li–Cr, the film's atom first); contacts within 1.17 times their covalent radii and 0.7 Å of both atoms' shortest: Li–Cr 32.5 per nm² at 2.78–2.92 Å", "magnetism": ["bulk Cr is antiferromagnetic, with 2.7 µB on Cr, which came lowest from 3 collinear starts in VASP's r²SCAN before it was relaxed, by 293 meV for each magnetic atom; longer and non-collinear orders weren't tried, and the real crystal's may differ", "in our DFT code's spheres, which differ from VASP's, its magnetic atoms nearest the interface have 2.9 to 3.0 µB on Cr, against 3.0 µB on Cr at the bare face; inside the slab they have 2.5 µB on Cr", "Cr's cells are counted as magnetic ones, and its slab's moments needn't cancel", "with spins started as in the bulk, the joined cell has 0.1 µB, and its parts 0.0"], "moments_of_the_structures_atoms_bohr_magnetons": [3.02, -3.02, 2.53, -2.53, 2.5, -2.5, 2.5, -2.5, 2.53, -2.5, 2.87, -2.92, 3.02, -3.02, 2.53, -2.53, 2.5, -2.5, 2.5, -2.5, 2.53, -2.52, 3.02, -2.92, 3.02, -3.02, 2.53, -2.53, 2.5, -2.5, 2.5, -2.5, 2.53, -2.5, 2.87, -2.92, 3.02, -3.02, 2.53, -2.53, 2.5, -2.5, 2.5, -2.5, 2.53, -2.52, 3.02, -2.92, 0.0, -0.0, 0.01, -0.0, 0.04, -0.0, -0.0, -0.0, 0.0, -0.02, -0.0, -0.0, -0.0, -0.0, -0.02, 0.0, -0.0, 0.01, -0.0, 0.04, -0.0, -0.0, -0.0, 0.0, -0.02, -0.0, -0.0, -0.0, -0.0, -0.02], "structure": {"cell_A": [[5.902, 0.0, 0.0], [0.0, 8.346, 0.0], [0.0, 0.0, 35.84]], "symbols": "Cr Cr Cr Cr Cr Cr Cr Cr Cr Cr Cr Cr Cr Cr Cr Cr Cr Cr Cr Cr Cr Cr Cr Cr Cr Cr Cr Cr Cr Cr Cr Cr Cr Cr Cr Cr Cr Cr Cr Cr Cr Cr Cr Cr Cr Cr Cr Cr Li Li Li Li Li Li Li Li Li Li Li Li Li Li Li Li Li Li Li Li Li Li Li Li Li Li Li Li Li Li", "substrate_atoms": 48, "positions_from_the_learned_potential_A": [[0.0, 2.09, 6.6], [1.48, 0.0, 6.6], [0.0, 0.0, 8.69], [1.48, 2.09, 8.69], [0.0, 2.09, 10.78], [1.48, 0.0, 10.78], [0.0, 0.0, 12.86], [1.48, 2.09, 12.86], [0.0, 2.09, 14.95], [1.48, 0.0, 14.95], [0.0, 0.0, 17.04], [1.48, 2.09, 17.04], [0.0, 6.26, 6.6], [1.48, 4.17, 6.6], [0.0, 4.17, 8.69], [1.48, 6.26, 8.69], [0.0, 6.26, 10.78], [1.48, 4.17, 10.78], [0.0, 4.17, 12.86], [1.48, 6.26, 12.86], [0.0, 6.26, 14.95], [1.48, 4.17, 14.95], [0.0, 4.17, 17.04], [1.48, 6.26, 17.04], [2.95, 2.09, 6.6], [4.43, 0.0, 6.6], [2.95, 0.0, 8.69], [4.43, 2.09, 8.69], [2.95, 2.09, 10.78], [4.43, 0.0, 10.78], [2.95, 0.0, 12.86], [4.43, 2.09, 12.86], [2.95, 2.09, 14.95], [4.43, 0.0, 14.95], [2.95, 0.0, 17.04], [4.43, 2.09, 17.04], [2.95, 6.26, 6.6], [4.43, 4.17, 6.6], [2.95, 4.17, 8.69], [4.43, 6.26, 8.69], [2.95, 6.26, 10.78], [4.43, 4.17, 10.78], [2.95, 4.17, 12.86], [4.43, 6.26, 12.86], [2.95, 6.26, 14.95], [4.43, 4.17, 14.95], [2.95, 4.17, 17.04], [4.43, 6.26, 17.04], [1.56, 0.03, 29.24], [0.58, 1.42, 26.85], [1.56, 0.03, 24.42], [0.58, 1.37, 21.99], [1.48, 8.34, 19.44], [2.55, 2.82, 29.24], [1.56, 4.2, 26.85], [2.54, 2.81, 24.42], [1.48, 4.18, 21.91], [2.78, 2.67, 19.45], [3.53, 5.6, 29.24], [2.54, 6.98, 26.85], [3.53, 5.59, 24.42], [2.45, 6.99, 21.99], [3.11, 5.66, 19.45], [4.52, 0.03, 29.24], [3.53, 1.42, 26.85], [4.51, 0.03, 24.42], [3.54, 1.37, 21.99], [4.43, 8.34, 19.44], [5.5, 2.82, 29.24], [4.51, 4.2, 26.85], [5.5, 2.81, 24.42], [4.43, 4.18, 21.91], [5.73, 2.67, 19.46], [0.58, 5.6, 29.24], [5.5, 6.98, 26.85], [0.58, 5.59, 24.42], [5.4, 6.98, 22.0], [0.16, 5.67, 19.45]], "relaxed_positions_A": [[0.0, 2.09, 6.6], [1.48, 0.0, 6.6], [0.0, 0.0, 8.69], [1.48, 2.09, 8.69], [0.0, 2.09, 10.78], [1.48, 0.0, 10.78], [-0.0, -0.0, 12.86], [1.47, 2.09, 12.86], [-0.0, 2.08, 14.95], [1.48, -0.0, 14.95], [-0.0, -0.0, 17.05], [1.46, 2.07, 17.06], [0.0, 6.26, 6.6], [1.48, 4.17, 6.6], [0.0, 4.17, 8.69], [1.48, 6.26, 8.69], [0.0, 6.26, 10.78], [1.48, 4.17, 10.78], [-0.0, 4.17, 12.86], [1.48, 6.26, 12.86], [0.0, 6.26, 14.95], [1.48, 4.17, 14.95], [-0.0, 4.17, 17.03], [1.49, 6.28, 17.06], [2.95, 2.09, 6.6], [4.43, 0.0, 6.6], [2.95, 0.0, 8.69], [4.43, 2.09, 8.69], [2.95, 2.09, 10.78], [4.43, 0.0, 10.78], [2.95, -0.0, 12.86], [4.42, 2.09, 12.86], [2.95, 2.08, 14.95], [4.43, -0.0, 14.95], [2.95, -0.0, 17.05], [4.41, 2.07, 17.06], [2.95, 6.26, 6.6], [4.43, 4.17, 6.6], [2.95, 4.17, 8.69], [4.43, 6.26, 8.69], [2.95, 6.26, 10.78], [4.43, 4.17, 10.78], [2.95, 4.17, 12.86], [4.43, 6.26, 12.86], [2.95, 6.26, 14.95], [4.43, 4.17, 14.95], [2.95, 4.17, 17.03], [4.44, 6.28, 17.06], [1.55, 0.04, 29.25], [0.56, 1.42, 26.86], [1.55, 0.03, 24.43], [0.58, 1.38, 22.02], [1.48, 8.34, 19.41], [2.53, 2.82, 29.25], [1.55, 4.21, 26.86], [2.53, 2.81, 24.43], [1.48, 4.18, 21.94], [2.8, 2.68, 19.42], [3.52, 5.6, 29.25], [2.53, 6.99, 26.86], [3.51, 5.59, 24.43], [2.45, 6.98, 22.02], [3.09, 5.66, 19.41], [4.5, 0.04, 29.25], [3.51, 1.42, 26.86], [4.5, 0.03, 24.43], [3.53, 1.38, 22.02], [4.43, 8.34, 19.41], [5.48, 2.82, 29.25], [4.5, 4.21, 26.86], [5.48, 2.81, 24.43], [4.43, 4.18, 21.94], [5.75, 2.68, 19.42], [0.57, 5.6, 29.25], [5.48, 6.99, 26.86], [0.56, 5.59, 24.43], [5.4, 6.98, 22.02], [0.14, 5.66, 19.41]], "largest_force_eV_per_A": 0.028}, "run_times": ["structure search with the learned potential PET-MAD and D3 (78 atoms): 56 s on 16 vCPUs (AMD EPYC).", "r²SCAN+rVV10 relaxation of a slab in our DFT code, 2 runs (48 to 78 atoms): 13 to 277 s each on 16 vCPUs (AMD EPYC).", "r²SCAN+rVV10 single point of a slab in our DFT code, 2 runs (48 to 78 atoms): 14 to 640 s each on 16 vCPUs (AMD EPYC).", "r²SCAN+rVV10 relaxation of a slab in our DFT code (30 atoms): 23 s on 16 vCPUs (AMD EPYC).", "r²SCAN+rVV10 single point of a slab in our DFT code (30 atoms): 43 s on 16 vCPUs (Intel Xeon)."]}